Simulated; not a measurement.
{"material": "amorphous SiO₂/largely crystalline HfO₂ with an oxide layer of Zr", "family": "dipole layers between amorphous silica and largely crystalline hafnia", "design": {"dopant": "Zr", "codopant": null, "share": 50}, "added_cations_1e14_per_cm2": {"Zr": 7.26}, "method": "Learned potentials made this structure. NEP89 quenched the two films, and PET-MAD relaxed them, and then, with every mass set to 25 u, melted the middle of the stack at 5000 K, held it at 3200 K for 4.5 ps, cooled it to 1400 K in 9 ps and then to 100 K, and relaxed it. r²SCAN at 500 eV (PAW, Γ point, dipole correction) then relaxed it for up to 12 steps, towards 0.12 eV/Å. Atoms tagged 0 stayed where the potentials put them, and those tagged 2 moved as one body. The undoped stacks' and crystalline oxides' values were calculated beforehand in the DFT code, with the same PAW files. A threshold shift is the vacuum step of a blank, which is the same stack with a layer of HfO₂, less this stack's.", "check_against_measurements": "This method missed its check: for six elements, differences between mean shifts were 0.32 V off, where 0.25 was allowed and predicting no change gives 0.44. That supports a large change's direction, and not its size. The other quantities are unchecked. No measured shift was compared for Zr.", "limits": "There is no silicon channel, gate metal or fixed charge, and the layer was put at the interface by hand. The potentials have no explicit long-range electrostatics. PET-MAD's energies favour large dipoles more than r²SCAN's do, so it probably exaggerates differences between layers. The slab's free faces can set its gap. The melt's height is fixed by an assumed volume for each oxide, which the added thickness mostly repeats.", "note": "This is one small glass. Its step scatters from glass to glass by 0.6 to 1.2 V, depending on the layer, so only the mean of many is a prediction. A state's shares are as the DFT code divides it among the atoms, and another division would give other shares.", "zero_of_the_shifts": "The blank only adds HfO₂ to HfO₂, which should shift nothing, yet its vacuum step lies 0.26 ± 0.05 V from that of the stack with no layer, for an unknown cause. So the zero of these shifts is unsure by about that much, and those from the blank were mostly more negative than the measured ones. This layer's mean shift is negative from the blank and positive from the stack with no layer, so the calculation doesn't show which way it moves a threshold.", "threshold_shift_of_all_cells_V": {"mean": -0.075, "standard_error": 0.065, "cells": 125, "mean_from_the_stack_with_no_layer": 0.199}, "r2SCAN": {"vacuum_step_hafnia_less_silica_eV": -0.915, "slab_gap_eV": 3.652, "highest_filled_state_shares": {"Si": 0.0, "O": 0.95, "Hf": 0.05, "Zr": 0.0}, "lowest_empty_state_shares": {"Si": 0.0, "O": 0.36, "Hf": 0.63, "Zr": 0.0}, "threshold_shift_V": -0.245, "largest_force_left_eV_per_angstrom": 0.089, "dopants": {"Zr": {"effective_coordination_number": 5.59, "oxygen_bond_angstrom": 2.103, "share_of_its_oxygens_on_Si": 0.24, "share_of_its_oxygens_on_Hf": 0.71}}, "Si_O_Si_bridges": 43, "oxygens_on_one_Si": 10, "O_O_bonds": 0}, "structure_from_the_learned_potentials": {"cell_angstrom": [10.5, 10.5, 30.0], "elements": "Si Si O O Si O Si O Si Si O O O O O O Si O O Si O O Si O O O O O Si O O O O Si O O Si Si O O Si O Si Si O O Si Si O O O O O O Si O O O O O O O Si O O Si O Si Si O O Si O O O O O O Hf O Hf O O O Hf O O O O O O O Hf O O Hf O O O Hf O Hf Hf Hf Hf O Hf O Hf Hf O Hf O O O O O Hf O O Hf Hf O O Hf Hf O O O O O O O O O Hf Hf O O O Hf O Hf Hf O O Zr O Zr O Zr O O O Zr Zr O O Zr Zr O O O O Zr O O O", "tags": "010100001110000111011110010011111110011000011100010101100011100111101110222111122111211111221222111121221221211221212112212121111211122211211112111111111111111111111111", "positions_angstrom": [[4.026, 0.804, 6.437], [9.16, 4.18, 11.188], [7.85, 9.579, 5.59], [7.805, 6.734, 10.072], [6.425, 9.243, 6.348], [7.815, 1.216, 8.804], [9.622, 6.257, 6.266], [5.628, 2.714, 9.084], [4.92, 7.54, 11.238], [2.971, 2.269, 11.214], [1.559, 5.389, 12.217], [0.784, 2.546, 5.746], [5.471, 4.987, 5.797], [0.204, 5.222, 5.565], [9.85, 6.064, 7.884], [5.396, 7.641, 9.68], [7.017, 2.224, 9.889], [1.839, 9.721, 9.605], [6.724, 6.075, 7.858], [6.397, 6.417, 9.348], [10.163, 4.672, 10.024], [3.665, 3.607, 10.607], [2.695, 6.363, 15.046], [9.876, 7.841, 5.919], [8.093, 5.905, 5.756], [4.754, 9.067, 11.729], [2.8, 4.302, 5.685], [1.184, 4.244, 7.758], [7.745, 6.777, 11.695], [6.658, 1.657, 11.403], [1.692, 6.056, 9.51], [2.126, 1.742, 9.907], [10.054, 3.382, 12.265], [4.69, 3.992, 9.397], [5.643, 5.135, 10.001], [3.598, 0.368, 7.97], [8.024, 10.09, 8.714], [1.964, 6.442, 11.077], [1.138, 6.463, 20.037], [4.524, 2.376, 6.28], [1.084, 0.961, 6.049], [5.212, 10.276, 5.964], [9.383, 9.387, 6.16], [8.737, 9.579, 11.625], [1.186, 6.901, 14.931], [4.056, 1.102, 11.624], [1.238, 4.073, 6.146], [2.177, 0.593, 8.759], [4.113, 4.438, 7.937], [3.854, 10.174, 13.94], [6.049, 7.687, 5.95], [3.532, 6.765, 11.248], [2.629, 0.649, 5.568], [7.984, 9.556, 10.216], [7.153, 1.547, 12.979], [6.734, 9.429, 7.95], [9.28, 9.691, 7.766], [1.032, 0.646, 7.636], [8.026, 3.425, 10.288], [2.209, 2.479, 12.661], [1.069, 7.785, 11.277], [10.432, 10.447, 5.467], [4.257, 4.004, 6.38], [8.093, 0.114, 12.715], [8.478, 5.4, 12.1], [1.194, 9.356, 11.04], [10.252, 10.012, 11.332], [0.467, 5.274, 8.778], [3.777, 10.162, 12.308], [8.508, 8.105, 12.273], [2.162, 9.978, 12.192], [6.55, 6.152, 6.263], [5.508, 9.814, 23.721], [7.974, 8.395, 22.378], [2.959, 9.938, 23.834], [6.366, 3.219, 20.038], [4.302, 10.087, 16.634], [0.181, 1.065, 21.816], [2.472, 1.223, 14.484], [10.482, 9.966, 23.877], [9.81, 1.391, 23.524], [6.325, 5.171, 18.571], [1.183, 9.945, 19.811], [9.422, 0.581, 17.929], [9.577, 4.729, 23.391], [7.075, 10.328, 16.525], [1.349, 1.675, 17.964], [0.22, 8.252, 21.799], [6.244, 8.226, 18.479], [0.212, 4.825, 21.75], [3.07, 6.595, 23.762], [7.998, 4.543, 22.207], [5.126, 1.562, 19.845], [0.574, 3.054, 23.671], [8.443, 6.421, 23.852], [6.73, 9.999, 22.151], [6.296, 0.915, 14.223], [4.037, 1.856, 17.901], [5.401, 5.196, 21.709], [2.44, 6.518, 18.291], [5.538, 1.339, 21.915], [4.688, 8.53, 19.676], [4.213, 8.277, 23.272], [1.903, 3.05, 22.145], [7.586, 3.387, 18.433], [2.726, 8.304, 21.858], [1.615, 10.001, 22.228], [3.839, 3.007, 20.356], [4.265, 1.091, 23.525], [10.468, 1.139, 19.65], [3.965, 6.588, 19.762], [9.635, 8.07, 23.429], [0.383, 6.481, 23.733], [8.599, 7.028, 20.153], [2.804, 4.842, 21.917], [1.122, 2.866, 20.261], [5.791, 1.781, 24.533], [4.778, 4.66, 19.812], [9.087, 9.942, 20.061], [8.661, 3.001, 24.233], [6.939, 6.369, 22.334], [0.052, 4.474, 19.649], [8.049, 0.911, 22.803], [6.374, 10.174, 20.171], [4.333, 4.978, 23.426], [4.42, 8.56, 15.238], [6.566, 3.225, 16.462], [9.121, 3.016, 16.649], [3.889, 10.427, 19.694], [3.49, 3.055, 23.595], [9.171, 2.746, 19.609], [6.23, 8.377, 14.79], [8.106, 5.914, 16.338], [5.562, 6.807, 23.709], [2.743, 1.186, 22.003], [1.697, 6.505, 22.164], [7.685, 9.997, 18.514], [5.434, 8.205, 21.596], [6.022, 4.334, 24.213], [3.387, 7.008, 16.419], [10.319, 1.364, 16.323], [2.579, 4.739, 15.161], [10.19, 8.205, 19.576], [6.851, 2.848, 23.293], [3.007, 8.5, 18.444], [8.823, 8.341, 17.906], [5.626, 1.38, 16.377], [6.161, 6.89, 12.095], [7.668, 6.642, 18.321], [1.645, 0.14, 15.93], [2.619, 3.362, 17.032], [8.909, 4.986, 18.624], [6.618, 1.399, 18.322], [3.66, 4.71, 18.014], [0.888, 4.125, 13.577], [2.736, 0.012, 17.962], [1.112, 2.615, 15.164], [9.21, 8.318, 15.049], [8.165, 4.052, 15.288], [7.823, 9.674, 14.784], [9.929, 4.95, 14.729], [9.286, 0.596, 14.947], [0.586, 7.376, 17.741], [1.189, 4.632, 17.951], [10.008, 6.875, 15.986], [3.795, 2.206, 15.458], [7.69, 2.947, 13.584], [3.62, 7.176, 13.994]]}, "structure_after_r2SCAN": {"cell_angstrom": [10.5, 10.5, 30.0], "elements": "Si Si O O Si O Si O Si Si O O O O O O Si O O Si O O Si O O O O O Si O O O O Si O O Si Si O O Si O Si Si O O Si Si O O O O O O Si O O O O O O O Si O O Si O Si Si O O Si O O O O O O Hf O Hf O O O Hf O O O O O O O Hf O O Hf O O O Hf O Hf Hf Hf Hf O Hf O Hf Hf O Hf O O O O O Hf O O Hf Hf O O Hf Hf O O O O O O O O O Hf Hf O O O Hf O Hf Hf O O Zr O Zr O Zr O O O Zr Zr O O Zr Zr O O O O Zr O O O", "tags": "010100001110000111011110010011111110011000011100010101100011100111101110222111122111211111221222111121221221211221212112212121111211122211211112111111111111111111111111", "positions_angstrom": [[4.026, 0.804, 6.437], [9.167, 4.156, 11.186], [7.85, 9.579, 5.59], [7.856, 6.701, 10.062], [6.425, 9.243, 6.348], [7.815, 1.216, 8.804], [9.622, 6.257, 6.266], [5.628, 2.714, 9.084], [4.948, 7.545, 11.185], [2.968, 2.298, 11.143], [1.602, 5.382, 12.118], [0.784, 2.546, 5.746], [5.471, 4.987, 5.797], [0.204, 5.222, 5.565], [9.85, 6.064, 7.884], [5.454, 7.636, 9.641], [7.015, 2.222, 9.861], [1.879, 9.736, 9.628], [6.724, 6.075, 7.858], [6.439, 6.4, 9.351], [10.161, 4.665, 10.016], [3.663, 3.643, 10.572], [2.803, 6.364, 14.826], [9.876, 7.841, 5.919], [8.093, 5.905, 5.756], [4.75, 9.089, 11.593], [2.8, 4.302, 5.685], [1.184, 4.244, 7.758], [7.777, 6.766, 11.679], [6.619, 1.592, 11.319], [1.673, 6.105, 9.467], [2.105, 1.785, 9.85], [10.088, 3.361, 12.232], [4.712, 4.006, 9.385], [5.682, 5.123, 10.004], [3.598, 0.368, 7.97], [8.024, 10.09, 8.714], [2.004, 6.467, 11.021], [1.202, 6.482, 19.784], [4.524, 2.376, 6.28], [1.084, 0.961, 6.049], [5.212, 10.276, 5.964], [9.383, 9.387, 6.16], [8.77, 9.552, 11.577], [1.27, 6.84, 14.742], [4.056, 1.123, 11.515], [1.238, 4.073, 6.146], [2.177, 0.593, 8.759], [4.113, 4.438, 7.937], [3.955, 10.189, 13.837], [6.049, 7.687, 5.95], [3.578, 6.748, 11.138], [2.629, 0.649, 5.568], [8.009, 9.502, 10.184], [7.155, 1.522, 12.866], [6.734, 9.429, 7.95], [9.28, 9.691, 7.766], [1.032, 0.646, 7.636], [8.021, 3.412, 10.293], [2.203, 2.49, 12.569], [1.139, 7.813, 11.303], [10.432, 10.447, 5.467], [4.257, 4.004, 6.38], [8.08, 0.088, 12.619], [8.482, 5.38, 12.111], [1.228, 9.38, 11.059], [10.277, 10.022, 11.317], [0.467, 5.274, 8.778], [3.823, 10.19, 12.219], [8.571, 8.083, 12.239], [2.185, 10.045, 12.202], [6.55, 6.152, 6.263], [5.615, 9.849, 23.451], [8.081, 8.429, 22.108], [3.066, 9.972, 23.564], [6.4, 3.233, 19.779], [4.389, 10.08, 16.484], [0.285, 1.09, 21.549], [2.48, 1.175, 14.316], [10.588, 10.0, 23.607], [9.917, 1.426, 23.254], [6.365, 5.183, 18.327], [1.234, 9.974, 19.498], [9.452, 0.596, 17.719], [9.684, 4.763, 23.121], [7.15, 10.333, 16.331], [1.372, 1.703, 17.75], [0.32, 8.284, 21.526], [6.28, 8.224, 18.244], [0.313, 4.87, 21.487], [3.177, 6.63, 23.492], [8.105, 4.578, 21.937], [5.164, 1.572, 19.599], [0.681, 3.089, 23.4], [8.55, 6.455, 23.582], [6.837, 10.034, 21.881], [6.31, 0.93, 14.115], [4.059, 1.868, 17.7], [5.511, 5.221, 21.442], [2.504, 6.524, 18.063], [5.645, 1.373, 21.645], [4.731, 8.543, 19.437], [4.32, 8.312, 23.002], [2.01, 3.085, 21.875], [7.625, 3.407, 18.18], [2.833, 8.339, 21.588], [1.722, 10.035, 21.958], [3.888, 3.023, 20.145], [4.372, 1.126, 23.255], [10.517, 1.183, 19.416], [4.014, 6.605, 19.535], [9.742, 8.104, 23.159], [0.49, 6.515, 23.463], [8.639, 7.012, 19.93], [2.91, 4.877, 21.647], [1.167, 2.916, 20.006], [5.898, 1.816, 24.263], [4.824, 4.672, 19.582], [9.135, 9.956, 19.855], [8.768, 3.035, 23.963], [7.046, 6.404, 22.064], [0.095, 4.515, 19.389], [8.156, 0.945, 22.533], [6.411, 10.191, 19.913], [4.44, 5.013, 23.156], [4.522, 8.561, 15.104], [6.577, 3.255, 16.223], [9.097, 3.011, 16.398], [3.923, 10.434, 19.494], [3.596, 3.09, 23.325], [9.221, 2.781, 19.352], [6.324, 8.368, 14.636], [8.093, 5.953, 16.088], [5.669, 6.842, 23.438], [2.85, 1.221, 21.733], [1.804, 6.539, 21.894], [7.733, 10.006, 18.3], [5.531, 8.23, 21.333], [6.128, 4.368, 23.942], [3.489, 6.981, 16.209], [10.335, 1.401, 16.14], [2.708, 4.735, 14.93], [10.231, 8.22, 19.344], [6.957, 2.882, 23.023], [3.058, 8.501, 18.2], [8.866, 8.352, 17.698], [5.662, 1.38, 16.165], [6.193, 6.919, 12.057], [7.695, 6.652, 18.073], [1.686, 0.118, 15.772], [2.673, 3.345, 16.821], [8.967, 5.01, 18.326], [6.661, 1.421, 18.083], [3.701, 4.71, 17.801], [0.96, 4.14, 13.506], [2.752, 0.01, 17.773], [1.194, 2.632, 15.061], [9.334, 8.293, 14.877], [8.138, 4.101, 15.055], [7.947, 9.638, 14.654], [9.978, 4.929, 14.631], [9.414, 0.568, 14.72], [0.644, 7.387, 17.521], [1.228, 4.663, 17.684], [10.085, 6.823, 15.811], [3.827, 2.163, 15.254], [7.714, 2.932, 13.392], [3.705, 7.227, 13.793]]}, "run_times": ["melt and quench of 2 cells with the learned potential PET-MAD, 64 runs (168 atoms): 2,068 to 5,684 s each on 4 vCPUs (AMD EPYC, Intel Xeon).", "r²SCAN relaxation, 127 runs (168 atoms): 86 to 1,013 s each on 16 vCPUs (AMD EPYC, Intel Xeon).", "HSE06 single point, 4 runs (168 atoms): 453 to 601 s each on 16 vCPUs (AMD EPYC)."]}